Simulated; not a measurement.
{"formula": "Mn2AsO6", "space_group": "P321", "property": "orbital make-up of the electronic states", "method": {"name": "r²SCAN+U (U = 1.7 eV on Mn), with Löwdin's projections of the states", "program": "our DFT code", "known_error": "In our tests on eleven compounds of Cr to Ni, VASP's U, which acts on other orbitals than our DFT code's, gave the d states 1 to 9 points more of the valence edge, in one made the lowest empty state another band's, and moved the d states' centre up by up to 0.4 eV and the anion's p down by up to 0.6 in the five where those were compared, while another choice of orbitals often changes a share by 10 to 60% of itself."}, "notes": ["Our DFT code projects the states on free atoms' orbitals, made orthogonal by Löwdin's method, and our own script averages over energy, so counts and shares are approximate.", "A shell's centre is the mean energy of the middle 80% of its filled states, over all its element's atoms, and its marks are the means around their 10% and 90% points. Its count includes its share of the bonds, so a formally empty shell has one too.", "What a shell has below the lowest energy that is counted, as in the 2s bands of N, O and F, is left out, so its count can be short.", "Energies are from the Fermi level, and states are counted down to −12 eV, or −17 for As 4s. A shell may have gaps between its marks, so its centre is a mean and needn't be a level. Weight in a distant band can pull a mark far out, and the centre too.", "The U lowers the filled states of the shell that it acts on and raises the empty ones, so these figures depend on its size.", "Densities of states are of both spins, and are converged to about 5%, except beside narrow peaks and in dips. Those at the Fermi level are averaged over about 0.1 eV, so beside a steep edge they take in its tail.", "The rest of the states lies in shells that aren't named, such as most elements' outer s, or in no orbital, as between the atoms. Most metals' empty p shells aren't projected on, so their neighbours' counts and shares take in part of that weight.", "The remaining notes are on the crystal's structure and ground state.", "r²SCAN+U can choose the wrong magnetic order, or give one to a crystal that really has none."], "caution": "The crystal's structure or ground state is in some doubt; see the notes after the results.", "structure": {"cell": {"a": 8.222, "c": 4.443}, "sites": [["Mn", "3e", 0.3555, 0, 0], ["Mn", "3f", 0.687, 0, 0.5], ["As", "1a", 0, 0, 0], ["As", "2d", "1/3", "2/3", 0.486], ["O", "6g", 0.098, 0.2147, 0.2261], ["O", "6g", 0.1187, 0.5799, 0.2582], ["O", "6g", 0.2255, 0.7718, 0.7078]], "relaxed_in": "r²SCAN+U (U = 1.7 eV on Mn)", "starting_structure": "a calculated one from the Alexandria database"}, "values": {"filled_shells": {"Mn 3d": {"electrons_per_atom": 4.8, "centre_eV": -4.56, "lower_mark_eV": -6.9, "upper_mark_eV": -1.8}, "As 4s": {"electrons_per_atom": 0.6, "centre_eV": -10.56, "lower_mark_eV": -10.9, "upper_mark_eV": -7.7}, "As 4p": {"electrons_per_atom": 1.1, "centre_eV": -6.78, "lower_mark_eV": -7.8, "upper_mark_eV": -4.1}, "O 2p": {"electrons_per_atom": 5.0, "centre_eV": -4.1, "lower_mark_eV": -7.4, "upper_mark_eV": -1.6}}, "states_at_the_fermi_level_per_eV_per_atom": 0.052, "mean_states_per_eV_per_atom_in_ranges_from_the_fermi_level": {"−1.5 to 0 eV": 0.24, "−0.3 to 0 eV": 0.11, "0 to 0.3 eV": 0.088, "0 to 1.5 eV": 0.13}, "shares_at_the_fermi_level_percent": {"Mn 3d": 49, "O 2p": 43, "As 4p": 1, "the rest": 7}, "states_at_the_fermi_level_per_eV_per_atom_of_its_element": {"Mn 3d": 0.12, "As 4s": 0.002, "As 4p": 0.004, "O 2p": 0.034}}, "ground_state": {"method": "r²SCAN+U", "program": "our DFT code", "energy_above_hull_meV_per_atom": 16, "magnetic_order": "ferromagnetic", "kind_of_order_is_decided_in_this_method": false}, "notes_on_the_results": {"notes": ["Within 1.5 eV of the Fermi level the density of states, per eV and atom and averaged over about 0.1 eV, is highest (0.70) at the lower end of that range. Within 1.5 eV of the Fermi level it is lowest (0.036) at −0.90 eV.", "The remaining notes are on the crystal's structure and ground state.", "The magnetic order is undecided, since the lowest states are too close to rank with confidence.", "The electrons with a U may settle in several states, and this is the lowest that a search found in this cell.", "The crystal comes out as a metal with its U, which suits insulators: a U favours moments, and an order of charges or orbitals that would open a gap can be missed."]}, "run_times": {"this_property": ["Our DFT code, r²SCAN+U single point with density of states (27 atoms, 200 k-points, 1,215-point k-mesh for the density of states, spin-polarised): 3.4 min on 16 vCPUs (AMD EPYC)."]}}